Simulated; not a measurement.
{"formula": "Pt2RhAl", "space_group": "Fmmm", "property": "plasma frequency and Fermi velocity", "method": {"name": "r²SCAN", "program": "The DFT code and BoltzTraP2 26.3.1", "known_error": "In our tests on 28 metals, its plasma frequencies missed the measured ones by 13% in the median and were mostly too high, most of all in the magnets Fe and FeSn, at 1.7 and 2.6 times the measured."}, "notes": ["BoltzTraP2 interpolated the bands from 1963 irreducible k-points. The sums over the Fermi surface are at 300 K, without spin–orbit coupling. The plasma frequency is Drude's, unscreened. All electrons are taken to have one mean free path λ, which isn't calculated. Correlations that make electrons heavier are left out."], "structure": {"cell": {"a": 7.433, "b": 7.668, "c": 8.078}, "sites": [["Pt", "8f", 0.25, 0.25, 0.25], ["Pt", "8h", 0, 0.1973, 0], ["Rh", "8g", 0.3076, 0, 0], ["Al", "8i", 0, 0, 0.2484]], "relaxed_in": "r²SCAN", "starting_structure": "a calculated one from the Alexandria database"}, "values": {"plasma_frequency_eV": 3.58, "rms_fermi_velocity_1e5_m_per_s": 3.52, "resistivity_times_mean_free_path_1e-16_ohm_m2": 14.9, "lowest_plasma_frequency_eV": 3.35, "highest_plasma_frequency_eV": 3.92, "resistivity_times_mean_free_path_along_best_axis_1e-16_ohm_m2": 13.6, "resistivity_times_mean_free_path_along_worst_axis_1e-16_ohm_m2": 16.4}, "ground_state": {"method": "r²SCAN", "program": "dft", "energy_above_hull_meV_per_atom": 9, "magnetic_order": "none"}, "notes_on_the_results": {"notes": ["The plasma frequency is 3.92 eV along c, 3.46 along a and 3.35 along b, with a root mean square of 3.58. On their own k-mesh, these sums have 0.57 states per eV and atom at the Fermi level.", "The resistivity times λ is 13.6 × 10⁻¹⁶ Ω m² along c, 15.1 along a and 16.4 along b, with a harmonic mean of 14.9."]}, "run_times": {"this_property": ["r²SCAN single point with band energies (8 atoms, 432 k-points, bands at 125 k-points): 16 s on 4 vCPUs (AMD EPYC).", "r²SCAN single point with band energies, 7 runs (8 atoms, 432 k-points): from 8 s (bands at 280 k-points) to 16 s (bands at 982 k-points) on 16 vCPUs (AMD EPYC), summing to 79 s.", "BoltzTraP2, band interpolation and Boltzmann transport, 4 runs (8 atoms, 6 bands): from 6 s (125 irreducible k-points) to 26 s (1,963 irreducible k-points) on 4 vCPUs (AMD EPYC), summing to 47 s.", "Together these used 25 vCPU-minutes."]}}